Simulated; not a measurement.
{"formula": "MnGaSe3", "space_group": "Pnma", "property": "magnetic ground state among collinear orders", "method": {"name": "r²SCAN", "program": "dft", "known_error": "On metals of V to Ni other than oxides and halides in our tests, it told rightly whether a magnet has a net moment or is an antiferromagnet in 82 of 96, made strong magnets' net moments 14% too large on average, and gave moments to 13 of 22 that have no magnetic order. Its competing phases and elements may have used any of our builds. Put on one zero, their energies agreed within 0.13 meV per atom in nine of ten, but about one magnetic run in fifty ended in another state."}, "notes": ["The moments are spins alone, and a site's is that within a sphere whose radius is about 0.4 of its atom's shortest bond.", "A label such as Se1 counts that element's sites, in the structure's order.", "The polarisation is averaged over about 0.1 eV.", "Without a U, r²SCAN can turn an insulating sulfide or selenide with moments into a metal, as r²SCAN did GaV₄S₈ in our tests, though most such metals had no gap in HSE06 either.", "r²SCAN can give a metal moments that are too large, or that the real one lacks, and can choose the wrong order."], "caution": "Some of these results are doubtful; see the notes after them.", "structure": {"cell": {"a": 10.277, "b": 3.768, "c": 12.683}, "sites": [["Mn", "4c", 0.0983, 0.25, 0.1166], ["Ga", "4c", 0.2687, 0.25, 0.7976], ["Se", "4c", 0.0766, 0.25, 0.9063], ["Se", "4c", 0.0875, 0.25, 0.3247], ["Se", "4c", 0.2318, 0.25, 0.6102]], "relaxed_in": "r²SCAN", "starting_structure": "a calculated one from the Alexandria database"}, "values": {"magnetic_order": "ferromagnetic", "kind_of_order_is_decided_in_this_method": false, "net_moment_μB_per_formula_unit": 4.0, "magnetisation_T": 0.38, "site_moments_μB": {"Mn": 3.97, "Se1": -0.07, "Se3": -0.09}, "spin_polarisation_at_fermi_level_percent": 100, "whole_band_gap_of_the_insulating_spin_eV": 1.81, "list_of_orders": [{"order": "parallel spins", "energy_meV_per_magnetic_atom": 0}, {"order": "spins opposed in none of the Mn–Mn pairs at 3.77 Å and half at 6.15 Å", "energy_meV_per_magnetic_atom": 10.8}, {"order": "spins opposed in none of the Mn–Mn pairs at 3.77 Å and all at 6.15 Å", "energy_meV_per_magnetic_atom": 11.1}, {"order": "spins opposed in half of the Mn–Mn pairs at 3.77 Å and half at 6.15 Å", "energy_meV_per_magnetic_atom": 60}, {"order": "spins opposed in all of the Mn–Mn pairs at 3.77 Å and all at 6.15 Å", "energy_meV_per_magnetic_atom": 76}]}, "ground_state": {"method": "r²SCAN", "program": "dft", "energy_above_hull_meV_per_atom": 32}, "notes_on_the_results": {"notes": ["A second start reached a lower form with another magnetic state, so the kind of order isn't decided.", "By their coarse meshes of k-points, the list's energies can be several meV off.", "Started from a learned potential's guess instead, DFT relaxes the crystal into another form, with space group Pnma and 25.40 Å³ per atom, which is 4 meV per atom lower. That form is antiferromagnetic, with moments of up to 3.88 μB within atomic spheres.", "This is the lowest state found from 11 collinear starts. The list's distances and energies, per Mn, are from rougher runs with fewer k-points, on the structure relaxed from parallel spins. With the two compared states relaxed and with the full k-points, the best other state lies 8.5 meV per Mn higher. The list leaves out further states, from +81 up.", "It is a half-metal, with its gap in the minority spin."]}}